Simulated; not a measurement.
{"title": "A matched pair for the selective deposition of HfO₂: Hf(MeCp)₂Me(OMe), with SiMe₂(NMe₂)₂ as the inhibitor, on Cu(111) and on HfO₂", "precursor": "Hf(MeCp)₂Me(OMe) [methoxo(methyl)bis(methylcyclopentadienyl)hafnium]", "inhibitor": "SiMe₂(NMe₂)₂ [bis(dimethylamino)dimethylsilane]", "co-reactant": "H₂O [water]", "series": ["Selective deposition: each precursor, after SiMe₂(NMe₂)₂ [bis(dimethylamino)dimethylsilane], on two surfaces. The first is bare Cu(111), and the second is amorphous HfO₂ with 6.7 OH per nm²", "Selective deposition: Hf(MeCp)₂Me(OMe) [methoxo(methyl)bis(methylcyclopentadienyl)hafnium], after each inhibitor, on two surfaces. The first is bare Cu(111), and the second is amorphous HfO₂ with 6.7 OH per nm²"], "method": "Plane-wave PAW DFT, on periodic slabs. Learned potentials quenched any glass and proposed the poses and paths, and r²SCAN+rVV10 refined the lowest, so it gives the structures, bond lengths and charges. The other functionals' energies are single points on those structures, with hybrids only where the slab has a gap. A lower pose or path may exist, and only a few sorts of first reaction were searched. On a layer those were up to three sorts at what is left of the surface, and one attack on the inhibitor.", "known_errors": "Such calculations failed our test of whether they predict a measured selectivity. A kinetic rule, which we fixed beforehand, turned their energies into a call of growth on one surface, on the other, or with no selectivity. It was right for 22 of 50 published cases (44%), where always saying “no selectivity” is right for 25. Of the 25 selective cases it got 6 and had 3 backwards, and it called 9 of the other 25 selective. Where all the functionals agreed it was right for 19 of 38. On 24 further cases it got 11, as does that same guess. This tests the slabs, the energies and that rule together, and says nothing of any one energy's accuracy. The simpler comparisons of rates that are given here weren't tested themselves, and neither they nor the methods' agreement should be read as a forecast of whether or where a film grows. Each surface is one small, ideal patch, which is taken to stay as it is. A rate is that of the most reactive site that was found, however scarce, so a face with few such sites can seem as reactive as one with many. Steps, grain boundaries, dirt, later reactions, the precursor's decomposition in the gas and the growth of nuclei are left out, so a ratio of first steps' rates isn't a film's selectivity. This method's transition states missed our check against measurements: r²SCAN+rVV10 put 18 of 19, mostly of small molecules on silicon and metals, lower against the gas than experiments do, and was off by 0.38 eV on average (76% of their mean size, or 3.7 decades in a rate at 250 °C), and rev-vdW-DF2 by 0.30 eV (59%). A second check judged r²SCAN+rVV10's mean errors by pass marks that we fixed beforehand. Its measurements are mostly of small molecules, and its desorptions mostly of weakly bound ones, near 200 K. The 55 free-energy barriers to desorption from metals were 22% off, mostly too high, which passes, but is no better than guessing one value for all (rev-vdW-DF2 was 30% off, mostly too low, and misses). Without Au and Ag r²SCAN+rVV10's error is 32%, which would miss. The 31 on bare oxides and graphite were 18% off, which passes (rev-vdW-DF2 was 29% off, and misses). The 20 prefactors of desorption were 1.5 decades off, mostly too high, which only just passes, but is no better than guessing one value for all. The 16 free-energy barriers to a first reaction on metals were 26% off, mostly too low, which misses (rev-vdW-DF2 was 26% off, mostly too low, and misses). The 14 free-energy barriers to a layer's decomposition on metals were 51% off, mostly too high, which misses, and is no better than guessing one value for all (rev-vdW-DF2 was 50% off, and misses). The worst was four times too high, in a perfect layer that left its fragments no free site, and 3 more layers gave no value. The 10 chances that a precursor reacts at a collision were 4.2 decades off, too high in 8, which misses, and is no better than guessing one value for all (rev-vdW-DF2 was 4.0 decades off, too high in 8, and misses). About half of those references are our estimates from the dose that saturates a face, whereas the calculation is for its best site. The 12 chances that H₂ or CH₄ reacts at a collision with a metal were 1.6 decades off, too high in 12, which passes (rev-vdW-DF2 was 1.0 decades off, too high in 10, and passes). The 43 full layers' densities were 27% off, which misses. On metals the outcome was right for 42 of 43 molecules that react on heating, and 18 of 27 that leave whole, which misses. Another 5 of its slowest cases hadn't ended. No rate was checked for a precursor of Mo, Ru or Hf, on a native oxide, or for any precursor on a layer.", "definitions": "Energies are electronic ones, in eV, with no zero-point term. A binding energy, a top and a reaction energy count from the surface and the molecule apart, and are negative where they lie lower. A reaction's top is its highest saddle, or what stands in for one, and its products may lie higher still. Its barrier is that top above the whole molecule's bound state, as it's given. No barrier was searched between that state and the gas or a path's start, so the desorption barrier is taken as the binding's size. A reaction's values are those of the site where its path was followed, and its product may lie lower at another. A table of the fastest reaction's rates takes each method's own fastest at each temperature. But on a layer each reaction's way in from the gas was followed too, and gives the top where it's the harder step. A layer's loss counts from the intact layer, with any co-reactant apart. It's that of one of the better-held molecules, so a weaker one may go sooner, and the last ones later. A method that has no value for it is given r²SCAN+rVV10's in the fates. Those and the uptakes are a freshly dosed layer's, before any co-reactant. A star marks what is bound to the surface, and ·H a molecule or ligand that has taken up a hydrogen.", "rates": {"about": "Rates are by transition-state theory, from each named method's energies on r²SCAN+rVV10's structures, with a value for each temperature. The spread is the range of the methods' logarithms. rev-vdW-DF2 and optB88-vdW are close kin, so their agreement shows little. Gases are ideal, with their translation, rigid rotation, symmetry number and spin. Calculated vibrations are r²SCAN+rVV10's harmonic ones, of the whole molecule and of the surface's light atoms that it engages. A small imaginary one counts as real, and any under 50 cm⁻¹ is raised to that. Estimated vibrations come from a rule of ours, which turns a gas's rigid motions into soft vibrations and is fitted to calculated ones, so their prefactors are only typical ones. On 919 calculated states, most of them outside that fit, it misses the free energy's thermal part by 12% on average (about 13-fold in a rate at 280 °C), and by far more with bulky ligands, so it's shifted to match a like calculated state where there is one. For a bulky precursor that is bonded or reacting on an insulator's layer, that shift instead comes from fits of ours to how tightly its structure is held, made on about 4,000 calculated states. With each face left out in turn, they miss those states' thermal part by 5% on average (about threefold in a rate at 250 °C). They're less sure in the most crowded states, and at a top that is no saddle. Every site is taken to cover 0.2 nm², to match the calculated one, to ignore its neighbours and to trap each molecule that strikes it while it's empty. Desorption follows from that by detailed balance. “At once” marks a constant over kT/h, about 10¹³ s⁻¹, where this theory fails and no spread is given. A reaction's rate is how fast an unreacted site is converted for good, if that were its only reaction. A product can fall back until its by-product leaves, or until a further step uses it up, which is assumed to take a second. Only the time that a site spends unreacted is counted, so a rate can exceed that step's. A layer's group that leaves as a molecule counts as lost only once it's in the gas. An H atom that splits off an arriving molecule on a metal is assumed not to return. The rate includes the wait for a molecule, so it can't exceed the collisions, and methods that all reach that limit may still differ on the barrier. Tunnelling, other conformers and a weakly bound molecule's free gliding are left out, so the spread isn't the whole error. These are single steps on an ideal face, and not rates of growth.", "celsius": [150, 250, 350], "pressures_Pa": {"precursor": 10, "inhibitor": 100, "co-reactant": 100}}, "surfaces": {"Cu(111)": {"is": "bare Cu(111)", "work_function_eV": {"r²SCAN+rVV10": 4.94}}, "HfO₂": {"is": "amorphous HfO₂ with 6.7 OH per nm²", "note": "This is one patch of 1.2 nm² of one glass, whose sites differ from each other and from other patches'.", "slab's_band_edges_from_the_vacuum_eV": {"r²SCAN+rVV10": {"highest_filled": -5.69, "lowest_empty": -1.4}, "HSE06-D3(BJ)": {"highest_filled": -6.39, "lowest_empty": -1.07}}}}, "precursor_on_the_clean_surfaces": {"Cu(111)": {"cell": "1.48 nm², 108 atoms before the gas, 3×3 k-points and 540 eV", "whole_molecule": {"held_by": "no bond or hydrogen bond, going by distances", "shortest_distances_Å": {"its H to the face's Cu": 1.98}, "bader_charge_of_the_bound_molecule_e": 0.03, "binding_energy_eV": {"r²SCAN+rVV10": -1.19, "rev-vdW-DF2": -0.87, "optB88-vdW": -1.08, "spread": "0.32 eV (27%)"}, "vibrations": "calculated", "desorption": {"log10_prefactor_per_second_at_250_C": 18.1, "log10_rate_constant_per_second": {"r²SCAN+rVV10": [4.6, 7.2, 9.0], "rev-vdW-DF2": [8.3, 10.2, 11.5], "optB88-vdW": [5.9, 8.3, 9.8], "spread": [3.7, 3.0, 2.5]}}}, "fastest_reaction_by_r²SCAN+rVV10_at_250_C": {"equation": "Hf(MeCp)₂Me(OMe) → C₁₄H₁₉HfO* + H*, by C–H scission", "doubts": ["Some of these results are doubtful; see the notes after them."], "sort": "scission of one of its C–H bonds", "lengths_at_its_top_Å": {"C–H, parting": 1.7}, "bader_charge_of_the_gas's_atoms_at_its_end_e": -0.62, "reaction_energy_eV": {"r²SCAN+rVV10": -1.23, "rev-vdW-DF2": -0.53, "optB88-vdW": -0.6, "spread": "0.70 eV (57%)"}, "vibrations": "calculated", "log10_prefactor_per_second_at_250_C": 10.9, "notes_on_the_results": {"doubts": ["By r²SCAN+rVV10 at 250 °C its H could return within a second, so its rate holds only if that H is carried off.", "Its reaction energy is that of a lower form of the product, to which no way was calculated."]}}, "other_reactions": [{"equation": "Hf(MeCp)₂Me(OMe) → Hf(MeCp)₂(OMe)* + Me*", "doubts": ["Some of these results are doubtful; see the notes after them."], "notes_on_the_results": {"doubts": ["Its top is a constrained structure, and no saddle.", "At 250 °C its product mostly falls back."]}}]}}, "inhibitor_on_the_clean_surfaces": {"Cu(111)": {"cell": "0.88 nm², 64 atoms before the gas, 4×4 k-points and 510 eV", "whole_molecule": {"held_by": "no bond or hydrogen bond, going by distances", "shortest_distances_Å": {"its N to the face's Cu": 2.35}, "its_most_stretched_bond": "Si–N, by 3%", "bader_charge_of_the_bound_molecule_e": 0.01, "binding_energy_eV": {"r²SCAN+rVV10": -1.16, "rev-vdW-DF2": -0.77, "optB88-vdW": -0.94, "spread": "0.39 eV (34%)"}, "vibrations": "calculated", "desorption": {"log10_prefactor_per_second_at_250_C": 19.7, "log10_rate_constant_per_second": {"r²SCAN+rVV10": [6.9, 9.4, 11.0], "rev-vdW-DF2": [11.5, "at once", "at once"], "optB88-vdW": [9.5, 11.5, 12.8], "spread": [4.6, null, null]}}}, "fastest_reaction_by_r²SCAN+rVV10_at_250_C": {"equation": "SiMe₂(NMe₂)₂ → C₆H₁₇N₂Si* + H*, by C–H scission", "doubts": ["Some of these results are doubtful; see the notes after them."], "sort": "scission of one of its C–H bonds", "lengths_at_its_top_Å": {"C–H, parting": 1.96}, "bader_charge_of_the_gas's_atoms_at_its_end_e": -0.38, "reaction_energy_eV": {"r²SCAN+rVV10": -0.47, "rev-vdW-DF2": -0.07, "optB88-vdW": -0.18, "spread": "0.40 eV (85%)"}, "vibrations": "calculated", "log10_prefactor_per_second_at_250_C": 14.9, "notes_on_the_results": {"doubts": ["By r²SCAN+rVV10 at 250 °C its H could return within a second, so its rate holds only if that H is carried off.", "Its reaction energy is that of a lower form of the product, to which no way was calculated."]}}, "other_reactions": [{"equation": "SiMe₂(NMe₂)₂ → SiMe₂(NMe₂)* + NMe₂*", "doubts": ["Some of these results are doubtful; see the notes after them."], "r²SCAN+rVV10": {"reaction_energy_eV": -0.65}, "notes_on_the_results": {"doubts": ["At 250 °C its product mostly falls back.", "Another proposed path, which might be lower, came to nothing in DFT.", "On its path the molecule comes near its periodic image, so the values include that contact.", "Its reaction energy is that of a lower form of the product, to which no way was calculated."]}}]}, "HfO₂": {"cell": "1.19 nm², 105 atoms before the gas, 1×1 k-points and 540 eV", "whole_molecule": {"held_by": "1 bond between its N and the face's Hf", "shortest_distances_Å": {"its N to the face's Hf": 2.64}, "its_most_stretched_bond": "Si–N, by 5%", "bader_charge_of_the_bound_molecule_e": 0.03, "binding_energy_eV": {"r²SCAN+rVV10": -1.23, "rev-vdW-DF2": -0.95, "optB88-vdW": -1.27, "HSE06-D3(BJ)": -1.35, "ωB97M-V": -1.39, "spread": "0.44 eV (36%)"}, "vibrations": "calculated", "desorption": {"log10_prefactor_per_second_at_250_C": 19.9, "log10_rate_constant_per_second": {"r²SCAN+rVV10": [6.8, 9.3, 11.0], "rev-vdW-DF2": [10.1, 12.0, "at once"], "optB88-vdW": [6.4, 9.0, 10.7], "HSE06-D3(BJ)": [5.3, 8.1, 10.0], "ωB97M-V": [5.0, 7.8, 9.7], "spread": [5.1, 4.2, null]}}}, "fastest_reaction_by_r²SCAN+rVV10_at_250_C": {"equation": "O–H* + SiMe₂(NMe₂)₂ → O–SiMe₂(NMe₂)* + HNMe₂", "sort": "exchange of its NMe₂ with the face's O–H", "lengths_at_its_top_Å": {"O–H, parting": 1.02, "H–N, forming": 1.61, "Si–O, forming": 2.42}, "reaction_energy_with_the_by_product_in_the_gas_eV": {"r²SCAN+rVV10": -1.39, "rev-vdW-DF2": -1.27, "optB88-vdW": -1.4, "HSE06-D3(BJ)": -1.47, "ωB97M-V": -1.35, "spread": "0.20 eV (14%)"}, "desorption_barrier_of_the_by_product_eV": {"r²SCAN+rVV10": 0.76, "rev-vdW-DF2": 0.74, "optB88-vdW": 0.87, "HSE06-D3(BJ)": 0.85, "ωB97M-V": 0.75, "spread": "0.13 eV (17%)"}, "vibrations": "calculated", "log10_prefactor_per_second_at_250_C": 11.0}, "other_reactions": [{"equation": "SiMe₂(NMe₂)₂ → SiMe₂(NMe₂)* + NMe₂*", "doubts": ["Some of these results are doubtful; see the notes after them."], "r²SCAN+rVV10": {"reaction_energy_eV": -0.83}, "notes_on_the_results": {"doubts": ["At 250 °C its product mostly falls back.", "Its reaction energy is that of a lower form of the product, to which no way was calculated."]}}]}}, "inhibitor_layers": {"Cu(111)": {"form": "a layer of SiC₆H₁₇N₂ from SiMe₂(NMe₂)₂, held by C–Cu bonds (SiMe₂(NMe₂)₂ → SiC₆H₁₇N₂* + ½ H₂)", "molecules_in_the_cell": 3, "molecules_per_nm2": 2.0, "height_Å": 6.1, "bonds_to_the_face": {"C–Cu": {"for_each_molecule": 1.7, "mean_Å": 2.16}, "N–Cu": {"for_each_molecule": 0.7, "mean_Å": 2.19}}, "share_of_the_face_hidden_from_above": 0.95, "widest_opening_from_above_Å": 1.1, "widest_opening_with_one_missing_Å": 5.5, "energy_of_adding_the_first_eV": {"r²SCAN+rVV10": -0.42, "rev-vdW-DF2": 0.03, "optB88-vdW": -0.05, "spread": "0.45 eV (107%)"}, "notes_on_the_results": {"doubts": ["By r²SCAN+rVV10 this form wouldn't be taken up in 100 s at 100 Pa and then stay for a second, between 100 and 300 °C, so the layer may not form.", "At 200 °C, with the inhibitor at 100 Pa and what it gives off at 0.1 Pa, this layer's free energy is about 1.4 eV a cell above that of the clean face, by r²SCAN+rVV10 and a lone molecule's thermal terms. So it would fill only with more of the inhibitor, or less of that gas."]}}, "HfO₂": {"form": "a layer of SiC₄H₁₂N from SiMe₂(NMe₂)₂, held by Si–O bonds, in place of some of the face's H (SiMe₂(NMe₂)₂ + H* → SiC₄H₁₂N* + C₂H₇N)", "molecules_in_the_cell": 2, "molecules_per_nm2": 1.7, "height_Å": 3.8, "bonds_to_the_face": {"Si–O": {"for_each_molecule": 1.0, "mean_Å": 1.63}}, "hydrogen_bonds": {"the face's O–H to its N": {"for_each_molecule": 1.0, "mean_Å": 1.73}}, "share_of_the_face_hidden_from_above": 0.65, "widest_opening_from_above_Å": 3.9, "widest_opening_with_one_missing_Å": 8.4, "face's_protons_left_in_the_cell": {"O–H": 6}, "energy_of_adding_the_first_eV": {"r²SCAN+rVV10": -1.39, "rev-vdW-DF2": -1.26, "optB88-vdW": -1.4, "HSE06-D3(BJ)": -1.47, "ωB97M-V": -1.35, "spread": "0.21 eV (15%)"}, "loss_by_heat": {"equation": "C₄H₁₂NOSi* + H* → C₄H₁₃NOSi", "note": "In r²SCAN+rVV10 its top is crossed far faster than this, and the rate is set by the escape of what leaves.", "reaction_energy_with_the_by_product_adsorbed_eV": {"r²SCAN+rVV10": 0.96, "rev-vdW-DF2": 1.02, "optB88-vdW": 0.99, "HSE06-D3(BJ)": 0.99, "ωB97M-V": 0.86, "spread": "0.16 eV (17%)"}, "reaction_energy_with_the_by_product_in_the_gas_eV": {"r²SCAN+rVV10": 2.64, "rev-vdW-DF2": 2.44, "optB88-vdW": 2.71, "HSE06-D3(BJ)": 2.67, "ωB97M-V": 2.68, "spread": "0.27 eV (10%)"}, "vibrations": "calculated", "log10_rate_per_molecule_per_second": {"r²SCAN+rVV10": [-11.4, -5.6, -1.7], "rev-vdW-DF2": [-9.0, -3.6, 0.0], "optB88-vdW": [-12.2, -6.2, -2.2], "HSE06-D3(BJ)": [-11.7, -5.9, -1.9], "ωB97M-V": [-11.9, -6.0, -2.0], "spread": [3.2, 2.6, 2.2]}}, "loss_by_H₂O": {"equation": "C₄H₁₂NOSi* + H₂O → C₄H₁₃NOSi + OH*", "note": "In r²SCAN+rVV10 its top is crossed far faster than this, and the rate is set by the escape of what leaves.", "reaction_energy_with_the_by_product_adsorbed_eV": {"r²SCAN+rVV10": -0.1, "rev-vdW-DF2": -0.01, "optB88-vdW": -0.12, "HSE06-D3(BJ)": -0.01, "ωB97M-V": -0.11, "spread": "0.11 eV (110%)"}, "reaction_energy_with_the_by_product_in_the_gas_eV": {"r²SCAN+rVV10": 0.99, "rev-vdW-DF2": 0.94, "optB88-vdW": 1.13, "HSE06-D3(BJ)": 1.14, "ωB97M-V": 1.01, "spread": "0.20 eV (20%)"}, "vibrations": "calculated", "log10_rate_per_molecule_per_second": {"r²SCAN+rVV10": [-3.0, -0.9, 0.6], "rev-vdW-DF2": [-2.5, -0.4, 0.9], "optB88-vdW": [-4.8, -2.3, -0.6], "HSE06-D3(BJ)": [-4.9, -2.4, -0.7], "ωB97M-V": [-3.3, -1.1, 0.4], "spread": [2.4, 2.0, 1.6]}}}}, "precursor_on_a_full_layer": {"Cu(111)": "It wasn't calculated, since this layer isn't shown to stay at any of these temperatures, by any of the methods.", "HfO₂": {"cell": "1.19 nm², with 139 atoms in the slab and its layer, 1×1 k-points and a cutoff of 540 eV", "not_searched": ["The clean face's reaction Hf(MeCp)₂Me(OMe) → Hf(MeCp)₂(OMe)* + Me* wasn't searched here."], "whole_molecule": {"held_by": "no bond or hydrogen bond, going by distances", "shortest_distances_Å": {"its H to an inhibitor's H": 1.97}, "height_of_its_Hf_above_the_undisturbed_layer's_highest_heavy_atom_Å": 0.8, "bader_charge_of_the_bound_molecule_e": 0.0, "binding_energy_eV": {"r²SCAN+rVV10": -0.7, "rev-vdW-DF2": -0.57, "optB88-vdW": -0.98, "HSE06-D3(BJ)": -0.84, "ωB97M-V": -0.86, "spread": "0.41 eV (59%)"}, "vibrations": "estimated", "desorption": {"log10_rate_constant_per_second": {"r²SCAN+rVV10": [11.7, "at once", "at once"], "rev-vdW-DF2": ["at once", "at once", "at once"], "optB88-vdW": [8.5, 10.4, 11.8], "HSE06-D3(BJ)": [10.1, 11.7, 12.9], "ωB97M-V": [9.9, 11.6, 12.7]}}}, "other_reactions": [{"equation": "O–H* + Hf(MeCp)₂Me(OMe) → O–Hf(MeCp)₂(OMe)* + CH₄", "doubts": ["Some of these results are doubtful; see the notes after them."], "notes_on_the_results": {"doubts": ["Its saddle wasn't followed down to the reactants and the products.", "The search drew one of the face's own O atoms 2.3 Å up, and the energies include that. No barrier to that was calculated.", "The search drew one of the face's own O atoms 2.2 Å up in the products, and the energies include that. No barrier to that was calculated.", "Other bonds changed too, or an inhibitor was pushed up, and the energies include that."]}}]}}, "precursor_on_a_layer_with_one_molecule_missing": {"Cu(111)": "It wasn't calculated, since this layer isn't shown to stay at any of these temperatures, by any of the methods.", "HfO₂": {"cell": "1.19 nm², with 122 atoms in the slab and its layer, 1×1 k-points and a cutoff of 540 eV", "not_searched": ["The clean face's reaction Hf(MeCp)₂Me(OMe) → Hf(MeCp)₂(OMe)* + Me* wasn't searched here."], "whole_molecule": {"held_by": "hydrogen bonding of its O to the face's H", "shortest_distances_Å": {"its O to the face's H": 1.77}, "height_of_its_Hf_above_the_undisturbed_layer's_highest_heavy_atom_Å": -1.1, "bader_charge_of_the_bound_molecule_e": 0.01, "binding_energy_eV": {"r²SCAN+rVV10": -1.4, "rev-vdW-DF2": -1.23, "optB88-vdW": -1.71, "HSE06-D3(BJ)": -1.67, "ωB97M-V": -1.55, "spread": "0.48 eV (34%)"}, "vibrations": "estimated", "desorption": {"log10_prefactor_per_second_at_250_C": 18.8, "log10_rate_constant_per_second": {"r²SCAN+rVV10": [3.4, 6.4, 8.3], "rev-vdW-DF2": [5.5, 8.0, 9.7], "optB88-vdW": [-0.2, 3.4, 5.9], "HSE06-D3(BJ)": [0.2, 3.8, 6.2], "ωB97M-V": [1.6, 4.9, 7.1], "spread": [5.7, 4.6, 3.8]}}}, "fastest_reaction_by_r²SCAN+rVV10_at_250_C": {"equation": "O–H* + Hf(MeCp)₂Me(OMe) → O–Hf(MeCp)₂Me* + MeOH", "sort": "exchange of its OMe with the face's O–H", "lengths_at_its_top_Å": {"O–H, parting": 1.48, "H–O, forming": 1.04, "Hf–O, forming": 2.73}, "reaction_energy_with_the_by_product_in_the_gas_eV": {"r²SCAN+rVV10": -0.2, "rev-vdW-DF2": -0.03, "optB88-vdW": -0.39, "HSE06-D3(BJ)": -0.53, "ωB97M-V": -0.39, "spread": "0.50 eV (250%)"}, "desorption_barrier_of_the_by_product_eV": {"r²SCAN+rVV10": 0.23, "rev-vdW-DF2": 0.07, "optB88-vdW": 0.28, "HSE06-D3(BJ)": 0.19, "ωB97M-V": 0.17, "spread": "0.21 eV (91%)"}, "vibrations": "calculated and estimated", "log10_prefactor_per_second_at_250_C": 9.8}, "other_reactions": [{"equation": "O–H* + Hf(MeCp)₂Me(OMe) → O–Hf(MeCp)₂(OMe)* + CH₄", "doubts": ["Some of these results are doubtful; see the notes after them."], "r²SCAN+rVV10": {"reaction_energy_with_the_by_product_in_the_gas_eV": -1.82}, "notes_on_the_results": {"doubts": ["Other bonds changed too, or an inhibitor was pushed up, and the energies include that."]}}, {"equation": "O–[C₄H₁₂NSi]* + Hf(MeCp)₂Me(OMe) → O–Hf(MeCp)₂(OMe)* + [C₄H₁₂NSi]Me, where the inhibitor's group is in square brackets", "doubts": ["Some of these results are doubtful; see the notes after them."], "r²SCAN+rVV10": {"reaction_energy_with_the_by_product_in_the_gas_eV": -0.31}, "notes_on_the_results": {"doubts": ["Its saddle wasn't followed down to the reactants and the products.", "Other bonds changed too, or an inhibitor was pushed up, and the energies include that."]}}]}}, "comparison": {"about": "These are calculated steps on ideal slabs, and no forecast of whether or where a film grows, even where the methods agree. A rule that we built on such steps called 22 of 50 published cases of selective deposition rightly (44%), where always saying “no selectivity” gets 25. What follows comes from the same states as the rates above. The precursor's uptake is how often an empty site gains it for at least a second. Where the bound molecule stays that long, every collision is assumed to count, less any that a calculated saddle before that state turns back. Otherwise it's the collisions times the chance of its likeliest reaction that leaves its central atom there. It has a range where a product can fall back or carry that atom off, or where the whole molecule, if it ignored its neighbours, would fill most sites but leaves within a second, as the further step that uses that state up takes a second or no time. Where r²SCAN+rVV10 has a by-product leave within that second, its calculated exit is the further step, and gives no range. By our own criterion the inhibitor stays where a lone molecule takes the layer's form within 100 s at 100 Pa, and then can't return to the gas within a second. A form that loses an H to a metal, or an acidic one to a bare metallic nitride's N or a metal's adsorbed O (whose hop to the metal is assumed), stays instead unless it's over 0.2 eV uphill in free energy, with that H adsorbed or gone as H₂ at 0.1 Pa, and always where we lack the H's energy. The layer is then taken to be complete, unless heat removes one of its molecules, or takes one over the top of a scission on a metal (other than a β hydrogen's), within a second, which may only thin it, and the precursor then has no rate. Nor has it where a form that wouldn't last crosses such a top, or loses one of two fragments other than H, sooner than it returns to the gas. Otherwise, where no form stays the surface is taken to be clean, though a few molecules may still break there, and where only another form does, whose layer wasn't calculated, the precursor has no rate. A layer is full by our own cut-off on what a further molecule gains, and a missing molecule's site is as it was before the inhibitor came. Further bonds, cross-links and reactions of a molecule's leftover ligands are left out, and only a few sorts of loss were searched. A form that has given off a by-product is assumed not to return, though on a hydroxylated oxide it might, by taking a neighbouring OH's proton.", "the_inhibitor's_fate": {"Cu(111)": {"r²SCAN+rVV10": ["has no known fate (its layer's energies and a lone molecule's disagree)", "doesn't stay", "doesn't stay"], "rev-vdW-DF2": ["doesn't stay", "doesn't stay", "doesn't stay"], "optB88-vdW": ["doesn't stay", "doesn't stay", "doesn't stay"]}, "HfO₂": {"r²SCAN+rVV10": ["stays", "stays", "stays"], "rev-vdW-DF2": ["stays", "stays", "stays"], "optB88-vdW": ["stays", "stays", "stays"], "HSE06-D3(BJ)": ["stays", "stays", "stays"], "ωB97M-V": ["stays", "stays", "stays"]}}, "log10_of_the_precursor's_uptake_on_Cu(111)_over_that_on_HfO₂": {"without the inhibitor": {"r²SCAN+rVV10": ["-5.3 to 1.2", "-3.3 to 1.7", "-2.9 to 1.4"], "rev-vdW-DF2": ["-7.8 to 0.4", "-6.5 to 0.2", "-5.3 to 0.3"], "optB88-vdW": ["-10.3 to -1.0", "-9.7 to -0.9", "-6.5 to -0.9"], "spread": [6.4, 3.6]}}, "at_250_C": {"the inhibitor": "By r²SCAN+rVV10, on Cu(111) the inhibitor doesn't stay, and on HfO₂ it stays. On HfO₂ H₂O removes a better-held molecule of the layer in about 10^1 s (C₄H₁₂NOSi* + H₂O → C₄H₁₃NOSi + OH*, +1.0 eV). What that leaves can differ from the calculated gap. On HfO₂ one more molecule would still lower the free energy, by about 0.7 eV, so a real layer may be denser, and may block better. On HfO₂ each of its molecules keeps a reactive group on its Si, whose further reactions are left out. The film's own surface is like HfO₂, so in this model further doses of the inhibitor would fare on the film as they do there.", "without the inhibitor": "By r²SCAN+rVV10, on Cu(111) the precursor is taken up by reacting (Hf(MeCp)₂Me(OMe) → C₁₄H₁₉HfO* + H*, by C–H scission), at about 10^-2 s⁻¹, or at very roughly 10^3 s⁻¹ if the product of another path (Hf(MeCp)₂Me(OMe) → Hf(MeCp)₂(OMe)* + Me*), which can fall back, is used up at once. On Cu(111) that holds only if the H that it loses doesn't return. On HfO₂ the precursor is taken up by reacting (O–H* + Hf(MeCp)₂Me(OMe) → O–Hf(MeCp)₂Me* + MeOH), at about 10^1 s⁻¹. On HfO₂ that reaction may have an easier way than the one that is given, so the rate may be too low. Its calculated uptake is left undecided between the two by all 3 methods."}}, "run_times": {"about": "Measured hours of all the calculations that this pair draws on, most of which other records share. A card is a GPU.", "programs": ["dft", "dft", "PET-MAD-S 1.6.0", "dft-python", "simple-dftd3 1.7"], "r²SCAN+rVV10": {"core_hours": 2599.29}, "rev-vdW-DF2": {"core_hours": 131.83}, "optB88-vdW": {"core_hours": 126.6}, "HSE06-D3(BJ)": {"core_hours": 166.01, "card_hours": 0.31}, "ωB97M-V": {"core_hours": 458.22, "card_hours": 0.63}, "searches, and other runs": {"core_hours": 745.43, "card_hours": 0.3}}}